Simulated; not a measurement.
{"material": "Hf on 3C-SiC(001)", "family": "contacts to silicon carbide", "design": {"semiconductor": "3C-SiC", "face": "(001)", "contact": "Hf"}, "name": "Hf on 3C-SiC(001)", "semiconductor": "3C-SiC", "semiconductor_face": "(001)", "contact": "Hf", "contact_structure": "hcp", "contact_space_group": "P6_3/mmc", "spin": "none, so any magnetic order is left out", "terminating_element": null, "segregated_element": null, "method": "Periodic cells of alternating semiconductor and contact, each with two interfaces and its own orientation of the contact, which takes the strain. The learned potential PET-MAD chose each cell's endings and arrangement. Our DFT code then relaxed all but the semiconductor's middle in r²SCAN (PAW, 480 eV). A barrier joins r²SCAN's Fermi level to the bulk's HSE06 band edges through the electrostatic potential in that middle, with spin–orbit coupling in the valence edge. It and the interface energy are means of the cell's two interfaces. The interface energy is against the bulk semiconductor and the strained contact, whose strain energy is the learned potential's, at the chemical potentials given, which are in the middle of any range that is left free, and against the pure element for any added atoms. That with no reservoir has each cell at the potentials that favour it least, of those that the two crystals allow. A relaxation has settled once its forces are under 0.12 eV/Å and the next step promises under 0.03 eV, or once they are under 0.35 eV/Å and two steps have gained under 0.03 eV.", "check_against_measurements": {"summary": "This method failed its comparison with measurements on such contacts. Against 8 published barriers of cleanly laid or reacted contacts on bare 6H-SiC, it was 0.39 eV off (root mean square), and 0.18 eV too high on average. Seven more, on oxygen-covered 3C-SiC, were 0.71 eV too low. Over all 15, the difference between two contacts was 0.51 eV off, which is worse than the 0.41 eV of predicting none, and had the right sign in only 12 of 23 pairs that differ by 0.2 eV or more. Most compounds, and interface energies, are unchecked. The calculated gaps are 0.11 to 0.14 eV under the measured ones in Hara's thesis (Kyoto University). So these values are this method's, and aren't known to be a real contact's.", "properties": {}}, "notes": ["every interface is clean and at 0 K; the search lets the outer 3 to 4 Å of each crystal mix, which for a reactive metal can take up most or all of the contact, as that may be only 11 Å thick", "the search is short and can miss the lowest arrangement, and the barriers have no image lowering or band bending", "the k-mesh is shifted to leave out the zone's centre, so states at a band's very edge aren't sampled; a negative barrier means that the Fermi level lies in the band, and its size is rough", "VASP supplied the band edges' small steps from the k-mesh to the true extrema, and the spin–orbit shift"], "caution": "Some of these results are doubtful; see the notes after them.", "electron_barrier_eV": 0.56, "hole_barrier_eV": 1.67, "hse06_band_gap_eV": 2.22, "interface_energy_J_per_m2": 0.45, "interface_energy_with_no_reservoir_J_per_m2": 0.82, "values_are": "means over the cells", "cells_without_a_result": 0, "barrier_standard_error_eV": 0.21, "barrier_standard_error_is": "from the difference between a cell's two interfaces", "chemical_potentials_against_the_elements_eV": {"Si": -0.36, "C": -0.36, "Hf": 0.0}, "cells": [{"contact_face": "(10-11)", "contact_strains_percent": [4.3, -1.3], "area_angstrom2": 56.9, "formula": "C62Hf36Si54", "electron_barrier_eV": 0.59, "hole_barrier_eV": 1.63, "interface_energy_J_per_m2": 0.36, "rough_electron_barriers_at_the_semiconductors_upper_and_lower_faces_from_the_field_in_its_middle_eV": [0.24, 0.93], "k_mesh": [6, 4, 1], "largest_force_eV_per_angstrom": 0.068, "relaxation_settled": true, "thickest_mixed_layer_angstrom": 1.6, "contact_atoms": 36, "contact_atoms_over_3.6_angstrom_from_the_semiconductors": 18, "structure_from_the_learned_potential": {"lattice_angstrom": [[-6.157, 0.0, 0.0], [-3.079, -9.236, 0.0], [-2.893, -4.605, 34.94]], "species": ["Hf", "Hf", "Hf", "Hf", "Hf", "Hf", "C", "C", "C", "Hf", "Hf", "Hf", "Hf", "Hf", "Hf", "C", "C", "C", "C", "Si", "Si", "Si", "Si", "Si", "Si", "C", "C", "C", "C", "C", "C", "Si", "Si", "Si", "Si", "Si", "Si", "C", "C", "C", "C", "C", "C", "Si", "Si", "Si", "Si", "Si", "Si", "C", "C", "C", "C", "C", "C", "Si", "Si", "Si", "Si", "Si", "Si", "C", "C", "C", "C", "C", "C", "Si", "Si", "Si", "Si", "Si", "Si", "C", "C", "C", "C", "C", "C", "Si", "Si", "Si", "Si", "Si", "Si", "C", "C", "C", "C", "C", "C", "Si", "Si", "Si", "Si", "Si", "Si", "C", "C", "C", "C", "C", "C", "Si", "Si", "Si", "Si", "Si", "Si", "C", "C", "C", "C", "C", "C", "Si", "Si", "Si", "Si", "Si", "Si", "C", "C", "C", "C", "C", "C", "Hf", "Hf", "Hf", "Hf", "C", "Hf", "Hf", "Hf", "Hf", "Hf", "Hf", "Hf", "Hf", "Hf", "Hf", "Hf", "Hf", "Hf", "Hf", "Hf", "Hf", "Hf", "Hf", "Hf", "Hf"], "cartesian_positions_angstrom": [[-6.173, -6.847, -13.41], [-7.225, -3.807, -13.399], [-1.985, -0.71, -13.358], [-5.162, 0.039, -13.277], [-3.164, -6.23, -13.163], [-4.088, -2.99, -13.107], [-7.491, -5.597, -12.113], [-1.983, -2.5, -11.885], [-4.708, -3.122, -11.031], [-4.492, -7.776, -10.779], [-7.681, -7.563, -10.755], [-5.865, -4.919, -10.695], [-6.348, -1.703, -10.66], [-2.783, -4.48, -10.645], [-3.301, -1.396, -10.495], [-4.533, -6.026, -9.335], [-1.59, -0.265, -9.329], [-4.7, -0.171, -9.319], [-7.623, -5.899, -9.273], [-0.04, -0.047, -8.22], [-3.03, -6.111, -8.214], [-3.108, -0.034, -8.183], [-6.108, -6.096, -8.187], [-2.758, -3.074, -8.117], [-6.528, -3.083, -8.129], [-3.077, -7.696, -7.146], [-6.15, -7.688, -7.147], [-6.173, -1.531, -7.046], [-3.074, -4.627, -7.041], [-3.09, -1.526, -7.036], [-6.143, -4.611, -7.038], [-7.699, -7.701, -6.023], [-4.609, -7.688, -6.022], [-4.633, -1.556, -5.99], [-4.61, -4.596, -5.985], [-1.545, -1.53, -5.963], [-7.691, -4.622, -5.966], [-1.54, -3.077, -4.886], [-1.54, 0.022, -4.898], [-4.618, -3.076, -4.884], [-4.618, 0.002, -4.913], [-7.696, -6.175, -4.901], [-4.618, -6.157, -4.911], [-6.157, -6.157, -3.81], [-6.157, -3.079, -3.81], [-3.079, -6.157, -3.81], [-3.079, -3.079, -3.81], [-3.079, 0.0, -3.81], [0.0, 0.0, -3.81], [-6.157, -4.618, -2.721], [-6.157, -1.539, -2.721], [-3.079, -4.618, -2.721], [-3.079, -1.539, -2.721], [-6.157, -7.696, -2.721], [-3.079, -7.696, -2.721], [-4.618, -7.696, -1.633], [-4.618, -4.618, -1.633], [-7.696, -7.696, -1.633], [-1.539, -4.618, -1.633], [-1.539, -1.539, -1.633], [-4.618, -1.539, -1.633], [-4.618, -6.157, -0.544], [-4.618, -3.079, -0.544], [-7.696, -6.157, -0.544], [-1.539, -3.079, -0.544], [-1.539, 0.0, -0.544], [-4.618, 0.0, -0.544], [-3.079, -9.236, 0.544], [-3.079, -6.157, 0.544], [-6.157, -9.236, 0.544], [-6.157, -6.157, 0.544], [-6.157, -3.079, 0.544], [-3.079, -3.079, 0.544], [-3.079, -7.696, 1.633], [-3.079, -4.618, 1.633], [-6.157, -7.696, 1.633], [-6.157, -4.618, 1.633], [-6.157, -1.539, 1.633], [-3.079, -1.539, 1.633], [-4.618, -1.539, 2.721], [-7.696, -7.696, 2.721], [-1.539, -1.539, 2.721], [-4.618, -7.696, 2.721], [-4.618, -4.618, 2.721], [-1.539, -4.618, 2.721], [-7.696, -9.236, 3.81], [-7.696, -6.157, 3.81], [-4.618, -9.236, 3.81], [-4.618, -6.157, 3.81], [-4.618, -3.079, 3.81], [-1.539, -3.079, 3.81], [-3.079, -3.076, 4.896], [-6.157, -9.239, 4.898], [-6.157, -3.075, 4.896], [-3.078, -9.237, 4.899], [-3.079, -6.164, 4.897], [-6.156, -6.162, 4.895], [-6.156, -4.618, 5.978], [-3.08, -4.62, 5.978], [-6.154, -7.704, 5.993], [-6.158, -1.535, 5.997], [-3.08, -1.539, 5.999], [-3.078, -7.704, 6.002], [-1.54, -4.62, 7.05], [-4.617, -4.618, 7.058], [-7.687, -7.712, 7.083], [-1.538, -1.534, 7.086], [-4.622, -7.709, 7.088], [-4.62, -1.538, 7.089], [-7.682, -6.15, 8.138], [-4.618, -6.148, 8.148], [-1.543, -3.095, 8.146], [-4.631, -3.093, 8.157], [-4.607, -0.006, 8.204], [-1.546, -0.003, 8.207], [-3.062, -6.206, 9.209], [-3.078, -3.028, 9.227], [-6.157, -6.141, 9.258], [-6.18, -3.117, 9.268], [-6.152, -0.009, 9.28], [-3.078, -0.005, 9.333], [-3.068, -4.619, 10.36], [-6.184, -1.604, 10.406], [-3.06, -7.622, 10.419], [-6.15, -7.645, 10.425], [-3.097, -1.607, 10.462], [-6.143, -4.634, 10.523], [-4.674, -3.0, 11.565], [-4.596, -6.291, 11.561], [-7.644, -6.271, 11.635], [-1.592, -2.863, 11.715], [-3.066, -4.614, 11.818], [-0.033, -0.011, 11.925], [-6.209, -9.202, 12.063], [-3.178, -4.747, 13.952], [-4.376, -1.745, 14.277], [-8.265, -7.897, 14.297], [-6.239, -4.16, 14.444], [-1.292, -1.077, 14.479], [-5.238, -7.191, 14.479], [-2.44, -3.0, 16.562], [-6.498, -9.126, 16.579], [-7.528, -6.046, 16.56], [-5.566, -2.191, 16.975], [-3.482, -8.36, 16.97], [-4.51, -5.264, 16.868], [-6.743, -4.175, 18.992], [-1.639, -1.098, 18.967], [-5.719, -7.212, 19.002], [-3.736, -3.397, 19.341], [-4.758, -0.279, 19.401], [-2.711, -6.434, 19.378]]}, "structure_relaxed_in_r2scan": {"lattice_angstrom": [[-6.157, 0.0, 0.0], [-3.079, -9.236, 0.0], [-2.939, -4.612, 34.923]], "species": ["Hf", "Hf", "Hf", "Hf", "Hf", "Hf", "C", "C", "C", "Hf", "Hf", "Hf", "Hf", "Hf", "Hf", "C", "C", "C", "C", "Si", "Si", "Si", "Si", "Si", "Si", "C", "C", "C", "C", "C", "C", "Si", "Si", "Si", "Si", "Si", "Si", "C", "C", "C", "C", "C", "C", "Si", "Si", "Si", "Si", "Si", "Si", "C", "C", "C", "C", "C", "C", "Si", "Si", "Si", "Si", "Si", "Si", "C", "C", "C", "C", "C", "C", "Si", "Si", "Si", "Si", "Si", "Si", "C", "C", "C", "C", "C", "C", "Si", "Si", "Si", "Si", "Si", "Si", "C", "C", "C", "C", "C", "C", "Si", "Si", "Si", "Si", "Si", "Si", "C", "C", "C", "C", "C", "C", "Si", "Si", "Si", "Si", "Si", "Si", "C", "C", "C", "C", "C", "C", "Si", "Si", "Si", "Si", "Si", "Si", "C", "C", "C", "C", "C", "C", "Hf", "Hf", "Hf", "Hf", "C", "Hf", "Hf", "Hf", "Hf", "Hf", "Hf", "Hf", "Hf", "Hf", "Hf", "Hf", "Hf", "Hf", "Hf", "Hf", "Hf", "Hf", "Hf", "Hf", "Hf"], "cartesian_positions_angstrom": [[-6.148, -6.83, -13.419], [-7.214, -3.783, -13.344], [-2.04, -0.72, -13.328], [-5.186, 0.028, -13.246], [-3.084, -6.236, -13.167], [-4.058, -3.035, -13.111], [-7.438, -5.575, -12.111], [-2.047, -2.492, -11.868], [-4.799, -3.149, -11.104], [-4.456, -7.794, -10.788], [-7.602, -7.559, -10.78], [-5.831, -4.982, -10.7], [-6.42, -1.76, -10.633], [-2.761, -4.504, -10.64], [-3.368, -1.44, -10.463], [-4.494, -6.059, -9.331], [-1.618, -0.256, -9.348], [-4.737, -0.15, -9.338], [-7.606, -5.926, -9.277], [-0.053, -0.047, -8.205], [-3.012, -6.12, -8.195], [-3.122, -0.035, -8.174], [-6.094, -6.107, -8.174], [-2.756, -3.08, -8.107], [-6.519, -3.08, -8.121], [-3.076, -7.702, -7.136], [-6.152, -7.695, -7.142], [-6.18, -1.524, -7.044], [-3.069, -4.633, -7.039], [-3.09, -1.522, -7.038], [-6.139, -4.619, -7.048], [-7.701, -7.705, -6.019], [-4.608, -7.691, -6.017], [-4.634, -1.553, -5.991], [-4.608, -4.6, -5.988], [-1.547, -1.527, -5.961], [-7.688, -4.628, -5.969], [-1.539, -3.079, -4.889], [-1.539, 0.02, -4.893], [-4.618, -3.076, -4.888], [-4.617, 0.001, -4.909], [-7.695, -6.176, -4.899], [-4.62, -6.157, -4.909], [-6.157, -6.157, -3.81], [-6.157, -3.079, -3.81], [-3.079, -6.157, -3.81], [-3.079, -3.079, -3.81], [-3.079, 0.0, -3.81], [0.0, 0.0, -3.81], [-6.157, -4.618, -2.721], [-6.157, -1.539, -2.721], [-3.079, -4.618, -2.721], [-3.079, -1.539, -2.721], [-6.157, -7.696, -2.721], [-3.079, -7.696, -2.721], [-4.618, -7.696, -1.633], [-4.618, -4.618, -1.633], [-7.696, -7.696, -1.633], [-1.539, -4.618, -1.633], [-1.539, -1.539, -1.633], [-4.618, -1.539, -1.633], [-4.618, -6.157, -0.544], [-4.618, -3.079, -0.544], [-7.696, -6.157, -0.544], [-1.539, -3.079, -0.544], [-1.539, 0.0, -0.544], [-4.618, 0.0, -0.544], [-3.079, -9.236, 0.544], [-3.079, -6.157, 0.544], [-6.157, -9.236, 0.544], [-6.157, -6.157, 0.544], [-6.157, -3.079, 0.544], [-3.079, -3.079, 0.544], [-3.079, -7.696, 1.633], [-3.079, -4.618, 1.633], [-6.157, -7.696, 1.633], [-6.157, -4.618, 1.633], [-6.157, -1.539, 1.633], [-3.079, -1.539, 1.633], [-4.618, -1.539, 2.721], [-7.696, -7.696, 2.721], [-1.539, -1.539, 2.721], [-4.618, -7.696, 2.721], [-4.618, -4.618, 2.721], [-1.539, -4.618, 2.721], [-7.696, -9.236, 3.81], [-7.696, -6.157, 3.81], [-4.618, -9.236, 3.81], [-4.618, -6.157, 3.81], [-4.618, -3.079, 3.81], [-1.539, -3.079, 3.81], [-3.078, -3.076, 4.898], [-6.156, -9.238, 4.9], [-6.157, -3.076, 4.898], [-3.078, -9.236, 4.9], [-3.079, -6.164, 4.898], [-6.156, -6.162, 4.897], [-6.155, -4.619, 5.979], [-3.079, -4.621, 5.977], [-6.153, -7.704, 5.994], [-6.156, -1.533, 5.995], [-3.077, -1.538, 6.001], [-3.076, -7.703, 6.002], [-1.54, -4.622, 7.053], [-4.616, -4.62, 7.061], [-7.686, -7.709, 7.086], [-1.533, -1.532, 7.089], [-4.62, -7.706, 7.092], [-4.622, -1.535, 7.088], [-7.682, -6.151, 8.146], [-4.613, -6.149, 8.156], [-1.542, -3.095, 8.146], [-4.629, -3.09, 8.155], [-4.61, -0.005, 8.204], [-1.539, -0.002, 8.214], [-3.056, -6.193, 9.233], [-3.077, -3.033, 9.236], [-6.155, -6.148, 9.269], [-6.178, -3.115, 9.264], [-6.147, -0.008, 9.299], [-3.079, -0.002, 9.324], [-3.06, -4.607, 10.352], [-6.183, -1.601, 10.405], [-3.057, -7.626, 10.46], [-6.164, -7.66, 10.421], [-3.092, -1.6, 10.471], [-6.115, -4.645, 10.527], [-4.69, -3.049, 11.57], [-4.552, -6.321, 11.597], [-7.592, -6.281, 11.724], [-1.607, -2.766, 11.741], [-3.034, -4.594, 11.8], [-0.01, -0.057, 11.975], [-6.198, -9.162, 12.072], [-3.164, -4.69, 13.923], [-4.426, -1.705, 14.264], [-8.311, -7.91, 14.318], [-6.22, -4.131, 14.434], [-1.307, -1.054, 14.506], [-5.288, -7.142, 14.515], [-2.481, -2.976, 16.577], [-6.512, -9.123, 16.579], [-7.518, -6.042, 16.559], [-5.584, -2.178, 16.982], [-3.497, -8.353, 16.993], [-4.496, -5.256, 16.868], [-6.808, -4.152, 18.982], [-1.684, -1.084, 18.949], [-5.765, -7.21, 18.97], [-3.789, -3.398, 19.369], [-4.807, -0.283, 19.364], [-2.739, -6.395, 19.371]]}}, {"contact_face": "(10-11)", "contact_strains_percent": [3.9, -0.9], "area_angstrom2": 75.8, "formula": "C89Hf48Si80", "electron_barrier_eV": 0.52, "hole_barrier_eV": 1.7, "interface_energy_J_per_m2": 0.54, "rough_electron_barriers_at_the_semiconductors_upper_and_lower_faces_from_the_field_in_its_middle_eV": [0.29, 0.75], "k_mesh": [4, 2, 1], "largest_force_eV_per_angstrom": 0.065, "relaxation_settled": true, "thickest_mixed_layer_angstrom": 1.2, "contact_atoms": 48, "contact_atoms_over_3.6_angstrom_from_the_semiconductors": 25, "structure_from_the_learned_potential": {"lattice_angstrom": [[-6.157, 0.0, 0.0], [-3.079, -12.314, 0.0], [-0.77, 1.028, 36.881]], "species": ["Hf", "Hf", "Hf", "Hf", "Hf", "Hf", "Hf", "Hf", "C", "C", "C", "Hf", "C", "Hf", "Hf", "Hf", "Hf", "Hf", "Hf", "Hf", "C", "C", "C", "C", "C", "C", "Si", "Si", "Si", "Si", "Si", "Si", "Si", "Si", "C", "C", "C", "C", "C", "C", "C", "C", "Si", "Si", "Si", "Si", "Si", "Si", "Si", "Si", "C", "C", "C", "C", "C", "C", "C", "C", "Si", "Si", "Si", "Si", "Si", "Si", "Si", "Si", "C", "C", "C", "C", "C", "C", "C", "C", "Si", "Si", "Si", "Si", "Si", "Si", "Si", "Si", "C", "C", "C", "C", "C", "C", "C", "C", "Si", "Si", "Si", "Si", "Si", "Si", "Si", "Si", "C", "C", "C", "C", "C", "C", "C", "C", "Si", "Si", "Si", "Si", "Si", "Si", "Si", "Si", "C", "C", "C", "C", "C", "C", "C", "C", "Si", "Si", "Si", "Si", "Si", "Si", "Si", "Si", "C", "C", "C", "C", "C", "C", "C", "C", "Si", "Si", "Si", "Si", "Si", "Si", "Si", "Si", "C", "C", "C", "C", "C", "C", "C", "C", "Si", "Si", "Si", "Si", "Si", "Si", "Si", "Si", "C", "C", "C", "C", "C", "C", "C", "C", "Si", "Si", "Si", "Si", "Si", "Si", "Si", "Si", "C", "C", "C", "C", "C", "C", "C", "Hf", "Hf", "Hf", "Hf", "Hf", "Hf", "Hf", "Hf", "Hf", "Hf", "Hf", "Hf", "Hf", "Hf", "Hf", "Hf", "Hf", "Hf", "Hf", "Hf", "Hf", "Hf", "Hf", "Hf", "Hf", "Hf", "Hf", "Hf", "Hf", "Hf", "Hf", "Hf"], "cartesian_positions_angstrom": [[-5.53, -0.577, -13.474], [-3.921, -6.823, -13.46], [-3.156, -9.896, -13.431], [-5.561, -12.167, -13.224], [-6.212, -9.193, -13.218], [-6.932, -6.047, -13.141], [-4.743, -3.65, -12.994], [-1.59, -2.945, -12.958], [-4.886, -5.9, -11.756], [-1.597, -6.322, -11.153], [-4.684, -3.082, -10.835], [-7.591, -10.822, -10.904], [-1.659, -3.073, -10.784], [-4.585, -10.753, -10.774], [-2.856, -8.028, -10.743], [-3.176, -4.88, -10.656], [-6.224, -1.456, -10.602], [-3.179, -1.44, -10.616], [-5.972, -7.653, -10.581], [-6.277, -4.659, -10.491], [-4.635, -3.263, -9.322], [-7.625, -9.018, -9.36], [-4.644, -0.134, -9.358], [-4.546, -9.0, -9.35], [-1.553, -0.14, -9.342], [-1.613, -3.223, -9.282], [-0.009, -0.015, -8.234], [-3.088, -0.021, -8.235], [-6.108, -9.186, -8.234], [-3.035, -9.167, -8.218], [-2.765, -6.147, -8.13], [-3.118, -3.111, -8.124], [-6.178, -3.096, -8.12], [-6.491, -6.171, -8.11], [-3.062, -10.761, -7.162], [-6.143, -10.767, -7.162], [-3.098, -1.544, -7.078], [-6.168, -1.536, -7.075], [-6.166, -4.607, -7.032], [-6.15, -7.716, -7.045], [-3.066, -7.698, -7.042], [-3.09, -4.608, -7.022], [-4.607, -10.765, -6.036], [-7.686, -10.769, -6.034], [-4.61, -7.685, -5.993], [-1.553, -1.537, -5.986], [-4.626, -1.539, -5.982], [-4.626, -4.631, -5.97], [-7.69, -7.706, -5.966], [-1.548, -4.61, -5.95], [-7.694, -9.255, -4.901], [-1.538, -6.158, -4.886], [-1.542, -3.064, -4.886], [-4.616, -9.241, -4.915], [-4.619, -6.159, -4.89], [-4.622, -3.078, -4.896], [-4.618, 0.01, -4.918], [-1.539, 0.014, -4.921], [-6.157, -12.314, -3.81], [-6.157, -9.236, -3.81], [-6.157, -6.157, -3.81], [-3.079, -12.314, -3.81], [-3.079, -9.236, -3.81], [-3.079, -6.157, -3.81], [-3.079, -3.079, -3.81], [-6.157, -3.079, -3.81], [-6.157, -10.775, -2.721], [-6.157, -7.696, -2.721], [-6.157, -4.618, -2.721], [-3.079, -10.775, -2.721], [-3.079, -7.696, -2.721], [-3.079, -4.618, -2.721], [-3.079, -1.539, -2.721], [-6.157, -1.539, -2.721], [-1.539, -1.539, -1.633], [-4.618, -10.775, -1.633], [-4.618, -7.696, -1.633], [-4.618, -1.539, -1.633], [-7.696, -10.775, -1.633], [-7.696, -7.696, -1.633], [-1.539, -4.618, -1.633], [-4.618, -4.618, -1.633], [-1.539, 0.0, -0.544], [-4.618, -9.236, -0.544], [-4.618, -6.157, -0.544], [-4.618, 0.0, -0.544], [-7.696, -9.236, -0.544], [-1.539, -6.157, -0.544], [-1.539, -3.079, -0.544], [-4.618, -3.079, -0.544], [-6.157, -3.079, 0.544], [-3.079, -12.314, 0.544], [-3.079, -9.236, 0.544], [-3.079, -3.079, 0.544], [-6.157, -12.314, 0.544], [-6.157, -9.236, 0.544], [-6.157, -6.157, 0.544], [-3.079, -6.157, 0.544], [-6.157, -1.539, 1.633], [-3.079, -10.775, 1.633], [-3.079, -7.696, 1.633], [-3.079, -1.539, 1.633], [-6.157, -10.775, 1.633], [-6.157, -7.696, 1.633], [-6.157, -4.618, 1.633], [-3.079, -4.618, 1.633], [-4.618, -4.618, 2.721], [-4.618, -1.539, 2.721], [-7.696, -10.775, 2.721], [-1.539, -4.618, 2.721], [-1.539, -1.539, 2.721], [-4.618, -10.775, 2.721], [-4.618, -7.696, 2.721], [-7.696, -7.696, 2.721], [-4.618, -3.079, 3.81], [-7.696, -12.314, 3.81], [-7.696, -9.236, 3.81], [-1.539, -3.079, 3.81], [-4.618, -12.314, 3.81], [-4.618, -9.236, 3.81], [-4.618, -6.157, 3.81], [-1.539, -6.157, 3.81], [-3.083, -6.168, 4.898], [-3.08, -3.082, 4.894], [-6.156, -12.31, 4.897], [-6.155, -6.163, 4.9], [-6.154, -3.081, 4.896], [-3.076, -12.311, 4.9], [-3.079, -9.236, 4.899], [-6.157, -9.233, 4.898], [-3.089, -4.629, 5.977], [-3.073, -1.538, 5.98], [-6.156, -4.624, 5.984], [-6.143, -1.54, 5.987], [-6.153, -10.765, 5.99], [-3.075, -10.768, 5.995], [-6.16, -7.703, 6.001], [-3.091, -7.707, 6.005], [-1.549, -4.632, 7.05], [-1.531, -1.539, 7.056], [-4.601, -1.546, 7.076], [-7.688, -10.771, 7.079], [-4.62, -4.629, 7.077], [-4.615, -10.756, 7.082], [-7.704, -7.704, 7.084], [-4.63, -7.713, 7.11], [-1.541, -3.094, 8.115], [-4.594, -12.298, 8.138], [-1.569, -6.155, 8.16], [-7.661, -12.314, 8.167], [-4.595, -3.09, 8.171], [-4.647, -6.163, 8.187], [-7.703, -9.238, 8.187], [-4.629, -9.251, 8.244], [-6.181, -3.098, 9.198], [-9.221, -12.3, 9.221], [-3.021, -0.007, 9.237], [-3.026, -3.097, 9.251], [-6.209, -6.159, 9.26], [-3.099, -6.149, 9.261], [-3.048, -9.23, 9.316], [-6.213, -9.264, 9.325], [-6.167, -1.561, 10.221], [-6.201, -4.592, 10.324], [-2.947, -1.547, 10.318], [-3.073, -4.617, 10.369], [-6.282, -7.702, 10.379], [-3.135, -7.661, 10.384], [-3.005, -10.78, 10.389], [-6.16, -10.838, 10.425], [-4.587, -1.475, 11.162], [-4.657, -4.571, 11.36], [-4.739, -7.63, 11.4], [-4.583, -10.717, 11.416], [-1.53, -4.786, 11.527], [-1.411, -1.474, 11.515], [-7.81, -7.464, 11.544], [-7.644, -11.348, 11.541], [-4.586, -2.82, 12.464], [-4.679, -9.135, 12.494], [-4.839, -6.036, 12.513], [-4.221, -12.156, 12.524], [-8.06, -8.222, 13.405], [-7.402, -11.388, 13.549], [-3.639, -2.362, 13.639], [-5.55, -1.039, 13.642], [-3.167, -10.292, 13.69], [-7.054, -6.282, 13.895], [-6.325, -9.471, 13.933], [-1.597, -3.306, 13.948], [-3.951, -7.378, 13.951], [-4.645, -4.356, 14.028], [-2.531, -0.357, 14.073], [-7.678, -11.465, 16.09], [-3.83, -2.314, 16.116], [-2.187, -8.373, 16.147], [-2.96, -5.352, 16.289], [-0.692, -1.438, 16.448], [-4.513, -10.586, 16.469], [-5.301, -7.543, 16.586], [-6.105, -4.547, 16.593], [-2.844, -0.364, 18.541], [-6.677, -9.609, 18.55], [-2.04, -3.406, 18.639], [-7.417, -6.519, 18.635], [-8.974, -11.86, 18.933], [-3.571, -8.756, 18.934], [-5.116, -2.595, 18.958], [-4.339, -5.667, 19.041], [-1.058, -1.555, 21.089], [-4.937, -10.777, 20.976], [-6.439, -4.576, 21.014], [-5.677, -7.7, 20.988], [-4.149, -0.732, 21.383], [-8.017, -9.967, 21.318], [-3.396, -3.744, 21.441], [-2.594, -6.862, 21.359]]}, "structure_relaxed_in_r2scan": {"lattice_angstrom": [[-6.157, 0.0, 0.0], [-3.079, -12.314, 0.0], [-0.869, 1.026, 36.827]], "species": ["Hf", "Hf", "Hf", "Hf", "Hf", "Hf", "Hf", "Hf", "C", "C", "C", "Hf", "C", "Hf", "Hf", "Hf", "Hf", "Hf", "Hf", "Hf", "C", "C", "C", "C", "C", "C", "Si", "Si", "Si", "Si", "Si", "Si", "Si", "Si", "C", "C", "C", "C", "C", "C", "C", "C", "Si", "Si", "Si", "Si", "Si", "Si", "Si", "Si", "C", "C", "C", "C", "C", "C", "C", "C", "Si", "Si", "Si", "Si", "Si", "Si", "Si", "Si", "C", "C", "C", "C", "C", "C", "C", "C", "Si", "Si", "Si", "Si", "Si", "Si", "Si", "Si", "C", "C", "C", "C", "C", "C", "C", "C", "Si", "Si", "Si", "Si", "Si", "Si", "Si", "Si", "C", "C", "C", "C", "C", "C", "C", "C", "Si", "Si", "Si", "Si", "Si", "Si", "Si", "Si", "C", "C", "C", "C", "C", "C", "C", "C", "Si", "Si", "Si", "Si", "Si", "Si", "Si", "Si", "C", "C", "C", "C", "C", "C", "C", "C", "Si", "Si", "Si", "Si", "Si", "Si", "Si", "Si", "C", "C", "C", "C", "C", "C", "C", "C", "Si", "Si", "Si", "Si", "Si", "Si", "Si", "Si", "C", "C", "C", "C", "C", "C", "C", "C", "Si", "Si", "Si", "Si", "Si", "Si", "Si", "Si", "C", "C", "C", "C", "C", "C", "C", "Hf", "Hf", "Hf", "Hf", "Hf", "Hf", "Hf", "Hf", "Hf", "Hf", "Hf", "Hf", "Hf", "Hf", "Hf", "Hf", "Hf", "Hf", "Hf", "Hf", "Hf", "Hf", "Hf", "Hf", "Hf", "Hf", "Hf", "Hf", "Hf", "Hf", "Hf", "Hf"], "cartesian_positions_angstrom": [[-5.502, -0.589, -13.482], [-3.927, -6.844, -13.393], [-3.116, -9.905, -13.435], [-5.554, -12.14, -13.222], [-6.153, -9.168, -13.18], [-6.931, -6.055, -13.123], [-4.76, -3.697, -13.0], [-1.577, -2.952, -12.946], [-4.882, -5.878, -11.733], [-1.601, -6.313, -11.152], [-4.681, -3.033, -10.868], [-7.553, -10.806, -10.911], [-1.666, -3.044, -10.769], [-4.548, -10.709, -10.819], [-2.81, -8.038, -10.73], [-3.18, -4.843, -10.635], [-6.229, -1.423, -10.612], [-3.184, -1.392, -10.666], [-5.926, -7.614, -10.561], [-6.293, -4.622, -10.518], [-4.651, -3.302, -9.349], [-7.61, -9.051, -9.355], [-4.636, -0.12, -9.362], [-4.533, -9.02, -9.351], [-1.561, -0.109, -9.369], [-1.617, -3.26, -9.284], [-0.005, -0.016, -8.223], [-3.085, -0.021, -8.224], [-6.097, -9.185, -8.216], [-3.034, -9.175, -8.198], [-2.762, -6.137, -8.124], [-3.127, -3.135, -8.146], [-6.185, -3.128, -8.145], [-6.5, -6.164, -8.1], [-3.061, -10.766, -7.151], [-6.139, -10.769, -7.152], [-3.098, -1.554, -7.092], [-6.169, -1.551, -7.092], [-6.169, -4.608, -7.025], [-6.152, -7.717, -7.042], [-3.066, -7.7, -7.049], [-3.092, -4.605, -7.014], [-4.607, -10.768, -6.029], [-7.683, -10.772, -6.029], [-4.61, -7.687, -5.995], [-1.551, -1.546, -5.995], [-4.628, -1.547, -5.99], [-4.627, -4.63, -5.968], [-7.691, -7.709, -5.968], [-1.55, -4.605, -5.946], [-7.696, -9.255, -4.896], [-1.539, -6.16, -4.888], [-1.541, -3.064, -4.879], [-4.615, -9.241, -4.91], [-4.619, -6.161, -4.888], [-4.622, -3.078, -4.891], [-4.617, 0.005, -4.918], [-1.539, 0.006, -4.921], [-6.157, -12.314, -3.81], [-6.157, -9.236, -3.81], [-6.157, -6.157, -3.81], [-3.079, -12.314, -3.81], [-3.079, -9.236, -3.81], [-3.079, -6.157, -3.81], [-3.079, -3.079, -3.81], [-6.157, -3.079, -3.81], [-6.157, -10.775, -2.721], [-6.157, -7.696, -2.721], [-6.157, -4.618, -2.721], [-3.079, -10.775, -2.721], [-3.079, -7.696, -2.721], [-3.079, -4.618, -2.721], [-3.079, -1.539, -2.721], [-6.157, -1.539, -2.721], [-1.539, -1.539, -1.633], [-4.618, -10.775, -1.633], [-4.618, -7.696, -1.633], [-4.618, -1.539, -1.633], [-7.696, -10.775, -1.633], [-7.696, -7.696, -1.633], [-1.539, -4.618, -1.633], [-4.618, -4.618, -1.633], [-1.539, 0.0, -0.544], [-4.618, -9.236, -0.544], [-4.618, -6.157, -0.544], [-4.618, 0.0, -0.544], [-7.696, -9.236, -0.544], [-1.539, -6.157, -0.544], [-1.539, -3.079, -0.544], [-4.618, -3.079, -0.544], [-6.157, -3.079, 0.544], [-3.079, -12.314, 0.544], [-3.079, -9.236, 0.544], [-3.079, -3.079, 0.544], [-6.157, -12.314, 0.544], [-6.157, -9.236, 0.544], [-6.157, -6.157, 0.544], [-3.079, -6.157, 0.544], [-6.157, -1.539, 1.633], [-3.079, -10.775, 1.633], [-3.079, -7.696, 1.633], [-3.079, -1.539, 1.633], [-6.157, -10.775, 1.633], [-6.157, -7.696, 1.633], [-6.157, -4.618, 1.633], [-3.079, -4.618, 1.633], [-4.618, -4.618, 2.721], [-4.618, -1.539, 2.721], [-7.696, -10.775, 2.721], [-1.539, -4.618, 2.721], [-1.539, -1.539, 2.721], [-4.618, -10.775, 2.721], [-4.618, -7.696, 2.721], [-7.696, -7.696, 2.721], [-4.618, -3.079, 3.81], [-7.696, -12.314, 3.81], [-7.696, -9.236, 3.81], [-1.539, -3.079, 3.81], [-4.618, -12.314, 3.81], [-4.618, -9.236, 3.81], [-4.618, -6.157, 3.81], [-1.539, -6.157, 3.81], [-3.083, -6.164, 4.9], [-3.08, -3.079, 4.896], [-6.156, -12.308, 4.9], [-6.155, -6.162, 4.901], [-6.155, -3.08, 4.897], [-3.076, -12.311, 4.901], [-3.078, -9.234, 4.901], [-6.158, -9.234, 4.9], [-3.088, -4.624, 5.98], [-3.072, -1.535, 5.985], [-6.158, -4.621, 5.985], [-6.144, -1.54, 5.989], [-6.152, -10.766, 5.996], [-3.073, -10.768, 5.995], [-6.159, -7.702, 6.003], [-3.087, -7.704, 6.005], [-1.549, -4.624, 7.056], [-1.529, -1.54, 7.064], [-4.602, -1.542, 7.082], [-7.69, -10.77, 7.086], [-4.62, -4.622, 7.078], [-4.611, -10.757, 7.087], [-7.702, -7.698, 7.09], [-4.626, -7.711, 7.109], [-1.541, -3.092, 8.126], [-4.588, -12.298, 8.146], [-1.567, -6.146, 8.166], [-7.663, -12.313, 8.176], [-4.597, -3.086, 8.176], [-4.643, -6.161, 8.179], [-7.702, -9.234, 8.187], [-4.624, -9.25, 8.241], [-6.179, -3.092, 9.21], [-9.22, -12.303, 9.242], [-3.015, -0.011, 9.243], [-3.03, -3.094, 9.261], [-6.199, -6.147, 9.256], [-3.104, -6.141, 9.261], [-3.045, -9.227, 9.321], [-6.207, -9.26, 9.319], [-6.168, -1.564, 10.25], [-6.189, -4.586, 10.33], [-2.951, -1.544, 10.321], [-3.079, -4.619, 10.379], [-6.275, -7.695, 10.362], [-3.14, -7.649, 10.383], [-2.998, -10.773, 10.406], [-6.152, -10.836, 10.414], [-4.58, -1.488, 11.186], [-4.658, -4.574, 11.383], [-4.75, -7.62, 11.396], [-4.584, -10.705, 11.414], [-1.522, -4.775, 11.526], [-1.425, -1.508, 11.547], [-7.798, -7.457, 11.516], [-7.62, -11.351, 11.546], [-4.565, -2.809, 12.513], [-4.693, -9.124, 12.487], [-4.859, -6.043, 12.521], [-4.246, -12.137, 12.526], [-8.029, -8.222, 13.319], [-7.406, -11.361, 13.493], [-3.659, -2.348, 13.725], [-5.534, -1.04, 13.682], [-3.175, -10.31, 13.676], [-7.021, -6.281, 13.899], [-6.312, -9.46, 13.931], [-1.592, -3.307, 13.963], [-3.898, -7.368, 13.923], [-4.653, -4.352, 14.039], [-2.504, -0.36, 14.072], [-7.641, -11.456, 16.073], [-3.8, -2.296, 16.105], [-2.187, -8.35, 16.144], [-2.962, -5.363, 16.263], [-0.653, -1.405, 16.479], [-4.504, -10.584, 16.489], [-5.294, -7.516, 16.569], [-6.091, -4.5, 16.624], [-2.848, -0.367, 18.523], [-6.693, -9.598, 18.528], [-2.051, -3.395, 18.619], [-7.434, -6.519, 18.622], [-8.988, -11.846, 18.936], [-3.608, -8.733, 18.927], [-5.12, -2.574, 18.952], [-4.354, -5.657, 19.018], [-1.123, -1.576, 21.064], [-4.986, -10.762, 20.93], [-6.506, -4.596, 20.962], [-5.749, -7.716, 20.955], [-4.177, -0.728, 21.381], [-8.076, -9.957, 21.301], [-3.437, -3.75, 21.398], [-2.652, -6.863, 21.33]]}}], "notes_on_the_results": {"notes": ["in 1 of its 2 cells the two crystals have mixed, so the interface isn't abrupt: the barrier there is that of the mixed layer found, and not of the contact's own crystal and face, and the interface energy includes the heat of that reaction, as far as this thin cell and short search let it go", "the search could add or remove atoms at the chemical potentials given, as if from a reservoir, and the interface energy includes what that gained; had the two crystals been their only source, with pure elements left over, the same cells would give 0.82 J/m², or less if those elements reacted in turn"]}, "run_times": ["structure search with the learned potential PET-MAD, 2 runs (152 to 217 atoms): 544 to 875 s each on 16 vCPUs (AMD EPYC).", "r²SCAN relaxation in our DFT code, 2 runs (152 to 217 atoms): 191 to 345 s each on 16 vCPUs (AMD EPYC).", "r²SCAN single point in our DFT code (152 atoms): 1,377 s on 16 vCPUs (AMD EPYC).", "r²SCAN single point in our DFT code (217 atoms): 192 s on 16 vCPUs (AMD EPYC)."]}